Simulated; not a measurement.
{"formula": "LaSn2Se4", "space_group": "Cmcm", "property": "plasma frequency and Fermi velocity", "method": {"name": "r²SCAN+rVV10", "program": "The DFT code and BoltzTraP2 26.3.1", "known_error": "In our tests on 28 metals, its plasma frequencies missed the measured ones by 13% in the median and were mostly too high, most of all in the magnets Fe and FeSn, at 1.7 and 2.6 times the measured."}, "notes": ["BoltzTraP2 interpolated the bands from 258 irreducible k-points. The sums over the Fermi surface are at 300 K, without spin–orbit coupling. The plasma frequency is Drude's, unscreened. All electrons are taken to have one mean free path λ, which isn't calculated. Correlations that make electrons heavier are left out."], "structure": {"cell": {"a": 4.122, "b": 13.456, "c": 13.817}, "sites": [["La", "4c", 0, 0.1098, 0.25], ["Sn", "8f", 0, 0.3674, 0.0631], ["Se", "4a", 0, 0, 0], ["Se", "4c", 0, 0.4516, 0.25], ["Se", "8f", 0, 0.278, 0.6229]], "relaxed_in": "r²SCAN+rVV10", "starting_structure": "a calculated one from the Alexandria database"}, "values": {"plasma_frequency_eV": 2.4, "rms_fermi_velocity_1e5_m_per_s": 3.52, "resistivity_times_mean_free_path_1e-16_ohm_m2": 33.5, "lowest_plasma_frequency_eV": 2.15, "highest_plasma_frequency_eV": 2.62, "resistivity_times_mean_free_path_along_best_axis_1e-16_ohm_m2": 30.3, "resistivity_times_mean_free_path_along_worst_axis_1e-16_ohm_m2": 41.4}, "ground_state": {"method": "r²SCAN+rVV10", "program": "dft", "energy_above_hull_meV_per_atom": 96, "magnetic_order": "none"}, "notes_on_the_results": {"notes": ["The plasma frequency is 2.62 eV along a, 2.41 along b and 2.15 along c, with a root mean square of 2.40. On their own k-mesh, these sums have 0.49 states per eV and atom at the Fermi level.", "The resistivity times λ is 30.3 × 10⁻¹⁶ Ω m² along b, 30.9 along a and 41.4 along c, with a harmonic mean of 33.5."]}, "run_times": {"this_property": ["r²SCAN+rVV10 single point with band energies, 5 runs (14 atoms, 180 k-points): from 15 s (bands at 50 k-points) to 88 s (bands at 320 k-points) on 16 vCPUs (Intel Xeon), summing to 4.2 min.", "BoltzTraP2, band interpolation and Boltzmann transport, 3 runs (14 atoms, 4 bands): from 2 s (258 irreducible k-points) to 3 s (114 irreducible k-points) on 4 vCPUs (AMD EPYC), summing to 8 s.", "Together these used 68 vCPU-minutes."]}}